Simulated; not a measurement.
{"formula": "Pb2MnAlO2(BO3)2", "space_group": "P2_1/c", "property": "band gap", "method": {"name": "HSE06, without phonons or spin–orbit coupling, but for the values that name the coupling", "program": "dft", "known_error": "In our tests on 44 magnetic insulators of 3d metals, HSE06 missed the measured gap, mostly an edge of absorption, by 0.7 eV on average, and was usually too wide."}, "notes": ["The least direct gap is taken within one spin.", "Excitations within a partly filled d shell can absorb light far below this gap.", "That is with the moments along c, and is only an estimate, since a magnet's band edges may be other states in the two methods.", "Coordinates of k are in the reciprocal axes of the conventional cell.", "The remaining notes are on the crystal's structure and ground state.", "r²SCAN+U can choose the wrong magnetic order, or give one to a crystal that really has none."], "structure": {"cell": {"a": 5.922, "b": 6.993, "c": 9.924, "beta": 124.27}, "sites": [["Pb", "4e", 0.094, 0.0668, 0.3593], ["Mn", "2a", 0, 0, 0], ["Al", "2b", 0.5, 0, 0], ["B", "4e", 0.5025, 0.7195, 0.2377], ["O", "4e", 0.1484, 0.098, 0.8897], ["O", "4e", 0.2242, 0.1694, 0.1868], ["O", "4e", 0.3685, 0.6653, 0.3092], ["O", "4e", 0.3753, 0.6825, 0.5941]], "relaxed_in": "r²SCAN+U (U = 1.7 eV on Mn)", "starting_structure": "a calculated one from the Materials Project"}, "values": {"band_gap_eV": 3.02, "gap_type": "indirect", "valence_top_at": "Γ", "conduction_bottom_at": "zone-boundary point k = (0.5, 0, 0)", "least_direct_gap_eV": 3.12, "least_direct_gap_at": "zone-boundary point k = (0.5, 0, 0)", "band_gap_with_spin_orbit_eV": 2.99, "sizes_of_the_largest_moments_within_atomic_spheres_μB": {"Mn": 3.29}}, "ground_state": {"method": "r²SCAN+U", "program": "dft", "energy_above_hull_meV_per_atom": 0, "band_gap_eV": 1.57, "band_gap_with_spin_orbit_eV": 1.53, "magnetic_order": "ferromagnetic"}, "notes_on_the_results": {"notes": ["Both edges belong to the majority spin.", "The gap with spin–orbit coupling is HSE06's, less the 0.03 eV that the coupling takes from the gap in r²SCAN+U on this structure."]}, "run_times": {"this_property": ["HSE06 single point with band energies (28 atoms, 24 k-points, bands at 4 k-points, spin-polarised): 92 s on 16 vCPUs (Intel Xeon)."]}}